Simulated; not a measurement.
{"formula": "ScPtBi", "space_group": "F-43m", "property": "Bader charges", "method": {"name": "r²SCAN, with Bader's analysis of the density", "program": "our DFT code", "known_error": "In our tests on over 100 crystals, our DFT code's and VASP's mean charges of an element differed by 0.01 e in the median, and by about 0.3 e at most, in perchlorates, where our DFT code's match a calculation with all the electrons."}, "notes": ["A Bader charge is not an oxidation state: in a salt it's usually smaller, and in an alloy it also counts how the atoms share the space.", "Our own script averages the atoms' charges, and gives any maximum of the density on a bond between two like atoms of a non-metal or metalloid to those atoms.", "Electrons between the atoms, as in an electride, count as an atom's unless the density has a maximum there.", "The values leave out spin–orbit coupling."], "caution": "The crystal's structure or ground state is in some doubt; see the notes after the results.", "values": {"mean_charges_e": {"Sc": 1.64, "Pt": -1.6, "Bi": -0.04}, "mean_basin_volumes_Å3": {"Sc": 11.8, "Pt": 27.8, "Bi": 28.6}}, "structure": {"cell": {"a": 6.487}, "sites": [["Sc", "4a", 0, 0, 0], ["Pt", "4c", 0.25, 0.25, 0.25], ["Bi", "4b", 0.5, 0.5, 0.5]], "relaxed_in": "r²SCAN", "starting_structure": "a calculated one, made by putting other elements into a structure from the Materials Project or the Crystallography Open Database and relaxing it with the learned potential PET-OMat"}, "ground_state": {"method": "r²SCAN", "program": "our DFT code", "energy_above_hull_meV_per_atom": 0, "magnetic_order": "none"}, "notes_on_the_results": {"notes": ["The remaining notes are on the crystal's structure and ground state.", "The ground state's bands, in r²SCAN, touch or overlap only slightly, and that functional can close a real gap."]}, "run_times": {"this_property": ["Our DFT code, r²SCAN single point with Bader charges (3 atoms, 15×15×15 k-mesh): 11 s on 4 vCPUs (AMD EPYC)."]}}